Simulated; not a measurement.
{"formula": "Na3AsBr6", "space_group": "P2_1/c", "property": "electric field gradients and quadrupole couplings", "method": {"name": "r²SCAN+rVV10", "program": "dft", "known_error": "In our tests on 74 crystals, 83 quadrupole couplings of various elements lay typically 10% from the measured ones, and within 25% four times in five, though small ones can be far off."}, "notes": ["The gradients are for atoms at rest. Vzz is the tensor's principal value of largest size. A coupling is the size of eQVzz/h, for the isotope's tabulated quadrupole moment Q (Stone, IAEA, INDC(NDS)-0833, 2021). A site's number counts its element's sites in the structure's order.", "The remaining notes are on the crystal's structure and ground state.", "The gap of a halide in r²SCAN+rVV10 is typically 25 to 35% too narrow, by our tests."], "caution": "Some of these results are doubtful; see the notes after them.", "values": {"sites": {"Na1": {"Vzz_1e21_V_per_m2": 0.2, "asymmetry": 0.68, "isotope": "23Na", "quadrupole_coupling_size_MHz": 0.509, "highest_NQR_line_MHz": 0.273}, "Na2": {"Vzz_1e21_V_per_m2": 0.46, "asymmetry": 0.96, "isotope": "23Na", "quadrupole_coupling_size_MHz": 1.15, "highest_NQR_line_MHz": 0.659}, "As": {"Vzz_1e21_V_per_m2": 0.8, "asymmetry": 0.91, "isotope": "75As", "quadrupole_coupling_size_MHz": 6.05, "highest_NQR_line_MHz": 3.41}, "Br1": {"Vzz_1e21_V_per_m2": 27.8, "asymmetry": 0.11, "Vzz_axis": "towards a neighbouring As", "isotope": "79Br", "quadrupole_coupling_size_MHz": 207, "highest_NQR_line_MHz": 104}, "Br2": {"Vzz_1e21_V_per_m2": 30.5, "asymmetry": 0.1, "Vzz_axis": "towards a neighbouring As", "isotope": "79Br", "quadrupole_coupling_size_MHz": 227, "highest_NQR_line_MHz": 114}, "Br3": {"Vzz_1e21_V_per_m2": 28.7, "asymmetry": 0.26, "Vzz_axis": "towards a neighbouring As", "isotope": "79Br", "quadrupole_coupling_size_MHz": 214, "highest_NQR_line_MHz": 108}}}, "structure": {"cell": {"a": 6.944, "b": 7.539, "c": 12.434, "beta": 123.35}, "sites": [["Na", "2a", 0, 0, 0], ["Na", "4e", 0.2045, 0.0996, 0.7453], ["As", "2d", 0.5, 0, 0.5], ["Br", "4e", 0.1193, 0.1749, 0.4317], ["Br", "4e", 0.2661, 0.6975, 0.4272], ["Br", "4e", 0.4096, 0.0501, 0.2639]], "relaxed_in": "r²SCAN+rVV10", "starting_structure": "a calculated one from the Alexandria database"}, "ground_state": {"method": "r²SCAN+rVV10", "program": "dft", "energy_above_hull_meV_per_atom": 43, "magnetic_order": "none"}, "notes_on_the_results": {"notes": ["By Löwdin's projections, Br1's p orbital along the axis of Vzz holds 1.63 electrons, and the two across it 1.93 each on average; Br2's p orbital along the axis of Vzz holds 1.63 electrons, and the two across it 1.94 each on average; Br3's p orbital along the axis of Vzz holds 1.63 electrons, and the two across it 1.93 each on average. These counts move charge from anions to cations, so they compare only between sites with like neighbours, and to about 0.03 electron. In our tests such counts followed large changes of a gradient, but not always those of about 10%.", "Where the asymmetry is near 1, Vzz's sign and axis say little."]}, "run_times": {"this_property": ["r²SCAN+rVV10 single point with electric field gradients (20 atoms, 72 k-points): 20 s on 16 vCPUs (Intel Xeon).", "r²SCAN+rVV10 single point (20 atoms, 72 k-points): 16 s on 16 vCPUs (Intel Xeon).", "Together these used 9.6 vCPU-minutes."]}}